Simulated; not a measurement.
{"step": "Ti(N(CH3)2)2Cl* → Ti(N(CH3)2)2* + Cl*", "face": "C54-TiSi₂(131)", "about": "Part of a network of reactions for the thermal atomic layer deposition of TiSi2 on itself. The slab was cut from the crystal at rev-vdW-DF2's lattice (a = 4.805, b = 8.267, c = 8.541 Å), and is 7.5 Å thick, with its lowest 50% of atoms held and Si and Ti outermost. In rev-vdW-DF2 its surface energy is 10% above that of the lowest face that was tried, (111), at chemical potentials midway between those of the film's equilibria with its two neighbouring solids. In rev-vdW-DF2's tests of this slab with Cl, CO and an adatom, a finer k-mesh than the energies' moved an energy of adsorption by up to 0.01 eV (0.8%), a wider cell (where the site was the same) by 0.008 eV (0.5%), and more held layers by 0.01 eV (0.7%), where the percentages are of those energies' mean size. By rev-vdW-DF2's static energies this ending would take up more Si even at the film's Si-poor limit, so a lone fragment here binds to a face that would probably be partly covered. The film is taken to be this form of the crystal, though it may grow in another, or be amorphous.", "method": "Plane-wave PAW DFT in our DFT code. rev-vdW-DF2 made the structures and vibrations, from starts that learned potentials proposed, and r²SCAN+rVV10, optB88-vdW and RPBE are single points on those structures. optB88-vdW is close kin to rev-vdW-DF2, so their agreement shows little, and RPBE has no dispersion, so it binds large fragments too weakly. A star marks what is adsorbed. Each fragment is alone in its cell on a clean face, where a film that grows is crowded and rough. Energies are electronic, with no zero-point energy unless they say so. The slab is Ti24Si48, with its lowest 36 atoms held, in a cell of 1.11 nm² by 25 Å, with a dipole correction. Its k-mesh is 2×2 shifted for structures and 3×3 shifted for energies, which are extrapolated from a Gaussian smearing of 0.2 eV. Each energy had a search for lower electronic states. rev-vdW-DF2's also tested for a magnet, and the other methods have spin only where it found one. Wavenumbers are with the slab held still, so by the reduced mass the stretch of a bond to one of its atoms is too low, by up to about half where that atom is much the lighter. Reactants and products are each at their lowest found, and apart, from runs that aren't among those timed here. Atoms count as bonded within 1.22 times the sum of their covalent radii plus 0.1 Å, and hollows of different stacking aren't told apart.", "search": "The learned potential PET-MAD began 18 scans and 40 guesses with the bonds half made, and refined the lowest, which it also tried at 24 other places. Another learned potential climbed from 32 copies of the lowest tops. DFT tried 4 of the lowest paths, and a lower one may exist. Moves between sites and conformers are taken to be faster than the step. One calculator jumped between all these structures, which is the likely cause of any warning on its trajectory's energy.", "known_errors": ["Against 15 barriers of small molecules on Ru, Rh, Ir and NiAl, derived from measurements (three are those of functionals that match molecular beams, one of them RPBE), the mean absolute error was 0.41 eV (46% of the mean size) in rev-vdW-DF2, 0.50 (55%) in r²SCAN+rVV10, 0.35 (39%) in optB88-vdW and 0.16 (18%) in RPBE. On average rev-vdW-DF2 put the 7 from the gas 0.56 eV (77%) too low, the 5 splittings on the surface 0.29 eV (31%) too low and the 3 recombinations 0.28 eV (22%) too high. In rev-vdW-DF2, 29 differences between them of over 0.2 eV (0.87 on average) were 58% off, and 86% had the right sign. So rev-vdW-DF2 missed our pass mark (0.2 eV and 25%, with differences under 50% off and 85% right in sign). RPBE met it. Trends between faces are barely tested. No measured case had a halogen, a precursor or a large ligand, or was on Mo or a silicide.", "In all 26 whole reactions that were checked against tabulated enthalpies (of metal halides, carbonyls and RuO₄), all four methods put the way from the gaseous precursor to the film too far uphill, by a mean 1.6 to 1.9 eV a molecule (47% to 57% of the mean size). Their spread doesn't show this error, and how it's shared among the steps is unknown.", "A random 162 steps were searched again on PET-MAD alone, about three times as hard and from another seed. In rev-vdW-DF2 its top was over 0.1 eV lower (about 14% of a typical barrier) in 24, and that much higher in 11. Only 10 of the lower ones were converged saddles that lead to the products, and those were at most 0.5 eV lower.", "As a test of the program alone, VASP made r²SCAN+rVV10 single points on the same structures for 1099 steps of smaller fragments without spin. Its barriers differed from our DFT code's by a mean 0.004 eV (0.6% of their mean size), and by at most 0.03."], "outcome": "The top is a saddle that was converged on DFT's forces, with a negative curvature along its mode. DFT relaxations from its two sides gave the structures before and after it. Those could stop at 0.05 eV/Å, so either may be a shelf and no true minimum.", "top_above_the_reactants_eV": {"rev-vdW-DF2": 0.93, "r²SCAN+rVV10": 1.02, "optB88-vdW": 0.95, "RPBE": 0.75, "range": "0.27 eV, 30% of their mean size (0.09 eV without RPBE)"}, "reaction_energy_eV": {"rev-vdW-DF2": 0.02, "r²SCAN+rVV10": 0.1, "optB88-vdW": 0.06, "RPBE": -0.01, "range": "0.11 eV, of values near zero (0.08 eV without RPBE)", "signs": "too near zero to tell"}, "rates": {"about": "By transition-state theory, at kT/h over the highest in free energy of the top and the two sides, with no tunnelling, diffusion or count of equivalent paths. Where two fragments meet, a constant is per site, and is to be multiplied by both coverages. The adsorbate's atoms vibrate harmonically on a rigid slab, with imaginary modes and those under 50 cm⁻¹ raised to that, which understates the entropy of what is loosely bound.", "°C": [200, 300, 400], "forward": {"rev-vdW-DF2_zero_point_change_to_the_top_eV": -0.06, "rev-vdW-DF2_prefactor_over_the_top_at_300_°C_per_s": "2.8e+13", "log10_rate_constant_per_s": {"rev-vdW-DF2": [4.1, 5.8, 6.9], "r²SCAN+rVV10": [3.1, 5.0, 6.3], "optB88-vdW": [3.9, 5.6, 6.8], "RPBE": [6.0, 7.4, 8.3], "range": [2.9, 2.4, 2.0], "range_without_RPBE": [1.0, 0.8, 0.6]}}, "backward": {"rev-vdW-DF2_zero_point_change_to_the_top_eV": 0.01, "rev-vdW-DF2_prefactor_over_the_top_at_300_°C_per_s": "5.4e+12", "log10_rate_constant_per_s": {"rev-vdW-DF2": [3.0, 4.7, 5.9], "r²SCAN+rVV10": [2.9, 4.6, 5.8], "optB88-vdW": [3.2, 4.9, 6.1], "RPBE": [4.6, 6.0, 7.0], "range": [1.7, 1.4, 1.2], "range_without_RPBE": [0.3, 0.3, 0.3]}}}, "in_rev-vdW-DF2": {"apart": {"Ti(N(CH3)2)2Cl*": "Ti to 3 Si and 2 Ti; N to 1 Ti (×2)", "Ti(N(CH3)2)2*": "Ti to 3 Si and 2 Ti; N to 1 Ti (×2)", "Cl*": "Cl to 1 Ti"}, "along_the_path": {"before": {"eV_against_the_top_on_the_structures_mesh": -0.81, "parting_Ti1–Cl20_Å": 2.44, "bonded": "Ti to 3 Si and 2 Ti; N to 1 Ti; Cl to 1 Ti"}, "top": {"eV_against_the_top_on_the_structures_mesh": 0.0, "parting_Ti1–Cl20_Å": 3.86, "bonded": "Ti to 3 Si and 2 Ti; N to 1 Ti; Cl to 1 Ti"}, "after": {"eV_against_the_top_on_the_structures_mesh": -0.09, "parting_Ti1–Cl20_Å": 4.26, "bonded": "Ti to 3 Si and 2 Ti; N to 1 Ti; Cl to 2 Ti"}}, "at_the_top": {"bonds_to_the_slab_Å": {"Ti1–Si(s)": [2.55, 2.64, 2.77], "Ti1–Ti(s)": [2.96, 3.18], "N15–Ti(s)": [2.1], "Cl20–Ti(s)": [2.31]}, "own_bonds_Å": {"Ti1–N6": 1.9, "C2–N6": 1.44, "Ti1–C7": 2.65, "N6–C7": 1.46, "Ti1–C11": 2.64, "Ti1–N15": 2.08, "C11–N15": 1.47, "N15–C16": 1.47}, "bader_charge_e": -0.1, "bader_charges_e": {"Ti1": 1.52, "C2": 0.36, "N6": -1.12, "C7": 0.3, "C11": 0.27, "N15": -1.18, "C16": 0.3, "Cl20": -0.65}, "work_function_eV": {"clean": 4.38, "with_it": 3.75}, "d_band_centre_of_the_bonded_atoms_when_clean_eV": 0.95, "largest_move_of_a_slab_atom_Å": 0.2, "wavenumbers_cm-1": "34i 55 63 68 75 95 102 114 129 152 162 189 203 213 234 247 262 283 297 314 333 407 491 558 871 903 1031 1039 1050 1057 1096 1098 1110 1156 1194 1235 1378 1380 1385 1392 1407 1412 1424 1425 1434 1439 1456 1459 2786 2810 2873 2879 2883 2898 2912 2918 2932 2966 2997 3021", "structure_Å": "Ti1 0.00 0.00 1.61; C2 -0.88 -1.21 4.40; H3 -1.89 -1.67 4.49; H4 -0.16 -2.02 4.26; H5 -0.66 -0.68 5.35; N6 -0.84 -0.29 3.29; C7 -1.73 0.85 3.42; H8 -1.50 1.45 4.32; H9 -2.80 0.54 3.45; H10 -1.63 1.53 2.54; C11 2.25 -0.71 2.79; H12 3.29 -1.04 2.61; H13 2.06 -0.63 3.88; H14 1.62 -1.54 2.39; N15 1.94 0.56 2.11; C16 2.22 1.73 2.95; H17 1.90 2.65 2.45; H18 1.67 1.65 3.91; H19 3.30 1.81 3.18; Cl20 -1.32 -3.60 2.07; Si(s) 0.91 -1.23 -0.54; Si(s) -1.85 0.04 -0.44; Si(s) -0.19 1.98 0.01; Ti(s) 2.40 0.80 0.07; Ti(s) -1.30 -2.45 0.06"}}, "run_times": ["a search for a fragment's poses with the learned potential PET-MAD (92 atoms): 1,216 s on 16 vCPUs (Intel Xeon).", "a search for a step's saddles with the learned potential PET-MAD (92 atoms): 777 s on 16 vCPUs (AMD EPYC).", "rev-vdW-DF2 search for a saddle and its ends in our DFT code, with the learned potential PET-MAD choosing the steps, 2 runs (92 atoms): 553 to 790 s each on 16 vCPUs (AMD EPYC, Intel Xeon).", "rev-vdW-DF2 relaxation of a slab in our DFT code (72 atoms): 31 s on 16 vCPUs (AMD EPYC).", "rev-vdW-DF2 single point on a slab in our DFT code, with a search for lower electronic states, 3 runs (72 to 92 atoms): 14 to 344 s each on 16 vCPUs (AMD EPYC).", "r²SCAN+rVV10 single point on a slab in our DFT code, with a search for lower electronic states, 2 runs (72 to 92 atoms): 104 to 219 s each on 16 vCPUs (AMD EPYC, Intel Xeon).", "optB88-vdW single point on a slab in our DFT code, with a search for lower electronic states, 2 runs (72 to 92 atoms): 31 to 66 s each on 16 vCPUs (AMD EPYC, Intel Xeon).", "RPBE single point on a slab in our DFT code, with a search for lower electronic states, 2 runs (72 to 92 atoms): 35 to 40 s each on 16 vCPUs (Intel Xeon).", "searches for saddles and their ends with a learned potential, and not DFT (92 atoms): 37 s on one shared H100.", "rev-vdW-DF2 force constants of an adsorbate by finite differences in our DFT code, 4 runs (92 atoms): 350 to 712 s each on 16 vCPUs (AMD EPYC, Intel Xeon)."]}